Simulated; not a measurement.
{"formula": "MgGaAlO4", "space_group": "P4_122", "property": "relaxed structure and formation energy", "method": {"name": "r²SCAN", "program": "dft", "known_error": "On oxides and halides in our tests, it missed measured formation enthalpies by 0.07 eV per atom and volumes by 1% on average. Its competing phases and elements may have used any of our builds. Put on one zero, their energies agreed within 0.13 meV per atom in nine of ten, but about one magnetic run in fifty ended in another state."}, "notes": ["A learned potential took the relaxation's first steps, and DFT finished it. No distortion of lower symmetry was looked for, except any that an order of spins or orbitals brings, so the crystal may be unstable against one.", "The hull is built from a list of measured and predicted phases of these elements, in the same method. Most of those were relaxed by a learned potential and then loosely by DFT, which in a few left the potential's cell as it was.", "A label such as O1 counts that element's sites, in the structure's order.", "The gap in r²SCAN is typically 20 to 30% too narrow, by our tests."], "values": {"formation_energy_eV_per_atom": -2.784, "energy_above_hull_meV_per_atom": 55, "cohesive_energy_eV_per_atom": 5.57, "band_gap_eV": 4.89, "gap_is_direct": false, "least_direct_gap_eV": 4.91, "density_g_per_cm3": 4.52, "volume_Å3_per_atom": 9.71, "magnetic_order": "none", "dimensions_of_bonding": 3, "is_polar": false, "nearest_neighbours_Å": {"Al–O": 1.79, "Ga–O": 1.96, "Mg–O": 2.04}, "neighbours": {"Mg": "6 O (2 at 2.04, 2 at 2.06 and 2 at 2.07 Å) [MgO₆ octahedron, angles 87 to 94°]", "Ga": "6 O (2 at 1.96, 2 at 1.99 and 2 at 2.01 Å) [GaO₆ octahedron, angles 86 to 92°]", "Al": "4 O (2 at 1.79 and 2 at 1.82 Å) [AlO₄ tetrahedron]", "O1": "1 Al at 1.79 Å, 1 Ga at 1.96 Å and 2 Mg at 2.04 and 2.06 Å", "O2": "1 Al at 1.82 Å, 2 Ga at 1.99 and 2.01 Å and 1 Mg at 2.07 Å"}, "shortest_distances_of_other_pairs_Å": {"Mg–Mg": 2.85, "Mg–Ga": 2.88, "Ga–Ga": 2.93, "Ga–Al": 3.35, "Mg–Al": 3.38, "Al–Al": 3.5}, "lowest_mixture_of_other_formulas": [{"formula": "MgAl2O4", "space_group": "Fd-3m", "share_of_atoms": 0.5, "formation_energy_eV_per_atom": -3.254, "structure_is_from": "the Materials Project"}, {"formula": "MgGa2O4", "space_group": "P4_122", "share_of_atoms": 0.5, "formation_energy_eV_per_atom": -2.393, "structure_is_from": "OQMD"}], "energy_above_that_mixture_meV_per_atom": 39}, "structure": {"cell": {"a": 5.774, "c": 8.158}, "sites": [["Mg", "4a", 0, 0.2442, 0], ["Ga", "4b", 0.5, 0.2418, 0], ["Al", "4c", 0.2535, 0.2535, 0.375], ["O", "8d", 0.0036, 0.2579, 0.7477], ["O", "8d", 0.2579, 0.4927, 0.9932]], "relaxed_in": "r²SCAN", "before_relaxation": {"source": "a calculated one from the Open Quantum Materials Database", "space_group": "P4_122", "cell": {"a": 5.789, "c": 8.177}, "sites": [["Mg", "4a", 0, 0.244, 0], ["Ga", "4b", 0.5, 0.2417, 0], ["Al", "4c", 0.2531, 0.2531, 0.375], ["O", "8d", 0.0028, 0.2563, 0.7488], ["O", "8d", 0.2563, 0.4927, 0.9941]]}}, "notes_on_the_results": {"notes": ["Through its 6 O, Mg shares edges with 2 Mg and 4 Ga, and corners with 6 Al. Through its 6 O, Ga shares edges with 4 Mg and 2 Ga, and corners with 6 Al. Through its 4 O, Al shares corners with 6 Mg and 6 Ga.", "The formation energy is relative to hcp Mg, α-Ga, fcc Al and O₂ molecules.", "The crystal lies 55 meV per atom above another structure of this formula, one from OQMD in space group P4_122 too but with its atoms arranged differently. That structure has a formation energy of −2.840 eV per atom and 9.6 Å³ per atom, and is listed with 28 atoms in its primitive cell. On its own mesh of k-points, that structure's gap is 4.5 eV in r²SCAN.", "No moments survive from a start with parallel spins.", "The band gap is indirect, from X to Γ. The least direct gap lies at Γ."]}, "run_times": {"relaxation_and_ground_state": ["The learned potential PET-MAD, first guess at the structure, which DFT may not use (28 atoms): 14 s on 4 vCPUs (Intel Xeon).", "r²SCAN single point, 2 runs (28 atoms): 23 s (36 k-points, spin-polarised) and 25 s (150 k-points) on 4 vCPUs (AMD EPYC).", "r²SCAN relaxation (28 atoms, 36 k-points, 5 steps): 23 s on 4 vCPUs (AMD EPYC).", "r²SCAN single point with band energies (28 atoms, 36 k-points, bands at 65 k-points): 15 s on 16 vCPUs (AMD EPYC).", "r²SCAN single point with band energies (28 atoms, 36 k-points, bands at 24 k-points): 23 s on 4 vCPUs (AMD EPYC).", "Together these used 11 vCPU-minutes."]}}